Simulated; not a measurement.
{"formula": "La2AgZn5", "space_group": "Cmcm", "property": "Bader charges", "method": {"name": "r²SCAN, with Bader's analysis of the density", "program": "our DFT code", "known_error": "In our tests on over 100 crystals, our DFT code's and VASP's mean charges of an element differed by 0.01 e in the median, and by about 0.3 e at most, in perchlorates, where our DFT code's match a calculation with all the electrons."}, "notes": ["Sites are numbered by element in the order of the structure's list, and are given only where an element's atoms differ by 0.05 e or more.", "A Bader charge is not an oxidation state: in a salt it's usually smaller, and in an alloy it also counts how the atoms share the space.", "Our own script averages the atoms' charges, and gives any maximum of the density on a bond between two like atoms of a non-metal or metalloid to those atoms.", "Electrons between the atoms, as in an electride, count as an atom's unless the density has a maximum there."], "values": {"mean_charges_e": {"La": 1.44, "Ag": -1.0, "Zn": -0.38}, "charges_of_unlike_sites_e": {"La1": 1.49, "La2": 1.4, "Zn1": -0.21, "Zn2": -0.43, "Zn3": -0.41}, "mean_basin_volumes_Å3": {"La": 23.5, "Ag": 27.4, "Zn": 18.7}}, "structure": {"cell": {"a": 4.407, "b": 16.691, "c": 9.129}, "sites": [["La", "4a", 0, 0, 0], ["La", "4c", 0, 0.2024, 0.25], ["Ag", "4c", 0, 0.5554, 0.25], ["Zn", "4c", 0, 0.3979, 0.25], ["Zn", "8f", 0, 0.1838, 0.6107], ["Zn", "8f", 0, 0.3451, 0.5152]], "relaxed_in": "r²SCAN", "starting_structure": "a calculated one from the Alexandria database"}, "ground_state": {"method": "r²SCAN", "program": "our DFT code", "energy_above_hull_meV_per_atom": 20, "magnetic_order": "none"}, "run_times": {"this_property": ["Our DFT code, r²SCAN single point with Bader charges (16 atoms, 270 k-points): 35 s on 16 vCPUs (AMD EPYC)."]}}